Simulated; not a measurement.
{"formula": "CsSr2TaO5", "space_group": "Immm", "property": "spin–orbit splittings at the band edges", "method": {"name": "r²SCAN with spin–orbit coupling", "program": "dft", "known_error": "In our tests on 11 semiconductors with no atom heavier than tellurium, r²SCAN's split-off energies were typically 5% under the measured ones (in Carrier and Wei, arXiv:cond-mat/0403409), while its gaps are usually too narrow, and its spin splittings have had only one test against measurement (Sakano et al., arXiv:1205.3005)."}, "notes": ["The bands, and so the gap, were made self-consistent with spin–orbit coupling, with no atom moved.", "The crystal has an inversion, which with time reversal keeps every level twofold, so no band's spins are split.", "Coordinates of k are in the reciprocal axes of the conventional cell.", "The remaining notes are on the crystal's structure and ground state.", "In a wide-gap oxide of Ti, V, Nb, Ta, Mo or W, the gap in r²SCAN is typically 0 to 15% below the measured edge of absorption, by our tests."], "values": {"r²SCAN_gap_without_the_coupling_eV": 3.93, "r²SCAN_gap_with_the_coupling_eV": 3.84, "valence_top_at": "near k = (0.22, 0, 1)", "conduction_bottom_at": "Γ", "valence_spin_splitting_meV": 0, "valence_spin_splitting_coefficient_α_eV_Å": 0, "conduction_spin_splitting_meV": 0, "conduction_spin_splitting_coefficient_α_eV_Å": 0}, "structure": {"cell": {"a": 4.056, "b": 6.447, "c": 11.35}, "sites": [["Cs", "2a", 0, 0, 0], ["Sr", "4j", 0.5, 0, 0.2744], ["Ta", "2c", 0.5, 0.5, 0], ["O", "2d", 0.5, 0, 0.5], ["O", "8l", 0, 0.2077, 0.3694]], "relaxed_in": "r²SCAN", "starting_structure": "a guess, made by putting other elements into another crystal's structure, and relaxing or resizing it with learned potentials"}, "ground_state": {"method": "r²SCAN", "program": "dft", "energy_above_hull_meV_per_atom": 7, "magnetic_order": "none"}, "notes_on_the_results": {"notes": ["Without the coupling, the conduction edge at Γ has three levels within 335 meV. With it, the second pair of levels there lies 175 meV higher than the first, and the third 507 meV higher. The closest fit to one threefold level has a split-off energy of 315 meV, with the reverse of the coupling's sign in p orbitals. That doesn't count as a value, since levels so far apart may be unrelated, and fit by chance.", "Without the coupling, the valence edge isn't a threefold level that lies clear of the other bands, so it gets no split-off energy."]}, "run_times": {"this_property": ["r²SCAN+SOC single point with band energies (9 atoms, 72 k-points, with a search for the band edges over many further k-points): 10 s on 16 vCPUs (Intel Xeon)."]}}